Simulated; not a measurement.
{"formula": "Zr2CoRu", "space_group": "P4/mmm", "property": "magnetic ground state among collinear orders", "method": {"name": "r²SCAN", "program": "dft", "known_error": "On metals of V to Ni other than oxides and halides in our tests, it told rightly whether a magnet has a net moment or is an antiferromagnet in 82 of 96, made strong magnets' net moments 14% too large on average, and gave moments to 13 of 22 that have no magnetic order. Its competing phases and elements may have used any of our builds. Put on one zero, their energies agreed within 0.13 meV per atom in nine of ten, but about one magnetic run in fifty ended in another state."}, "notes": ["The moments are spins alone, and a site's is that within a sphere whose radius is about 0.4 of its atom's shortest bond.", "The polarisation is averaged over about 0.1 eV.", "Moments that are too large can reverse the polarisation's sign, as they do in iron.", "r²SCAN puts the magnetic metals Cr, Fe and Co too low in energy beside many of their compounds, so one that has been made can seem unstable, most of all where that element is among its competing phases.", "In our tests r²SCAN made most magnetic metals' net moments too large, a few by over half. A weak moment can be several times too large, and even a large one may not be real."], "caution": "Some of these results are doubtful; see the notes after them.", "values": {"magnetic_order": "ferromagnetic", "kind_of_order_is_decided_in_this_method": true, "net_moment_μB_per_formula_unit": 1.1, "magnetisation_T": 0.19, "site_moments_μB": {"Zr": -0.11, "Co": 1.52, "Ru": 0.15}, "spin_polarisation_at_fermi_level_percent": 52, "list_of_orders": [{"order": "parallel spins", "energy_meV_per_magnetic_atom": 0}, {"order": "spins opposed in half of the Co–Co pairs at 3.24 Å and none at 4.58 Å", "energy_meV_per_magnetic_atom": 26}, {"order": "spins opposed in none of the Co–Co pairs at 3.24 Å and all at 4.58 Å", "energy_meV_per_magnetic_atom": 28}, {"order": "spins opposed in half of the Co–Co pairs at 3.24 Å and all at 4.58 Å", "energy_meV_per_magnetic_atom": 47}, {"order": "spins opposed in all of the Co–Co pairs at 3.24 Å and none at 4.58 Å", "energy_meV_per_magnetic_atom": 56}]}, "structure": {"cell": {"a": 4.586, "c": 3.232}, "sites": [["Zr", "2e", 0, 0.5, 0.5], ["Co", "1a", 0, 0, 0], ["Ru", "1c", 0.5, 0.5, 0]], "relaxed_in": "r²SCAN", "starting_structure": "a calculated one from the Alexandria database"}, "ground_state": {"method": "r²SCAN", "program": "dft", "energy_above_hull_meV_per_atom": 17}, "notes_on_the_results": {"notes": ["By their coarse meshes of k-points, the list's energies can be several meV off.", "This is the lowest state found from ten collinear starts. The list's distances and energies, per Co, are from rougher runs with fewer k-points, on the structure relaxed from parallel spins. With the full k-points, and relaxed only where that promised a gain, the best other state of short period (spins opposed in none of the pairs at 3.24 Å and all at 4.58 Å) lies 30 meV per Co higher. An order that turns over less often, as with two layers up and two down, or unevenly, as with one spin in four, lies closer to parallel spins, at +23 meV per Co with the full k-points, but isn't counted as the best other state. The list leaves out further states, from +76 up."]}}